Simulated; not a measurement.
{"formula": "ScB12", "space_group": "Fm-3m", "property": "relaxed structure and formation energy", "method": {"name": "r²SCAN", "program": "dft", "known_error": "On alloys and other crystals with few anions or none in our tests, it missed measured formation enthalpies by 0.05 eV per atom and volumes by 1.5% on average."}, "notes": ["A learned potential took the relaxation's first steps, and DFT finished it. No distortion of lower symmetry was looked for, except any that an order of spins or orbitals brings, so the crystal may be unstable against one.", "The hull is built from a list of measured and predicted phases of these elements, in the same method. Most of those were relaxed by a learned potential and then loosely by DFT, which in a few left the potential's cell as it was.", "In our tests the cohesive energies of 22 transition metals missed by 0.4 eV per atom on average, and a compound carries its elements' errors in proportion.", "The states at the Fermi level are averaged over about 0.1 eV.", "Our list of phases has no other structure of this formula, so none was compared."], "values": {"formation_energy_eV_per_atom": -0.227, "energy_above_hull_meV_per_atom": 0, "cohesive_energy_eV_per_atom": 6.25, "band_gap_eV": 0.0, "states_at_fermi_level_per_eV_per_atom": 0.08, "unenhanced_sommerfeld_coefficient_mJ_per_K2_per_mol_of_atoms": 0.18, "density_g_per_cm3": 2.86, "volume_Å3_per_atom": 7.79, "magnetic_order": "none", "dimensions_of_bonding": 3, "is_polar": false, "nearest_neighbours_Å": {"B–B": 1.69, "Sc–B": 2.75}, "neighbours": {"Sc": "24 B at 2.75 Å", "B": "5 B (1 at 1.69 and 4 at 1.77 Å) and 2 Sc at 2.75 Å"}, "lowest_mixture_of_other_formulas": [{"formula": "B", "share_of_atoms": 0.769}, {"formula": "ScB2", "space_group": "P6/mmm", "share_of_atoms": 0.231, "formation_energy_eV_per_atom": -0.903, "structure_is_from": "the Materials Project"}], "energy_above_that_mixture_meV_per_atom": -18}, "measured": ["Measured at an unlisted temperature: a = 7.402 Å (Izvestiya Akademii Nauk SSSR, Neorganicheskie Materialy 24, 506, 1988; COD 1511397). The relaxed volume is 0.1% smaller. In the measured cell, the relaxed fractional coordinates put every atom within 0.01 Å of its measured place.", "Measured on B12Sc (phase not stated): band gap 0 eV (a metal, no gap).", "Measured: density 2.836 g/cm³ (cubic, X-ray density).", "Measured: volume 7.80 Å³/atom (diffraction)."], "structure": {"cell": {"a": 7.4}, "sites": [["Sc", "4a", 0, 0, 0], ["B", "48i", 0.5, 0.1693, 0.1693]], "relaxed_in": "r²SCAN", "before_relaxation": {"source": "a measured one from the Crystallography Open Database", "space_group": "Fm-3m", "cell": {"a": 7.402}, "sites": [["Sc", "4a", 0, 0, 0], ["B", "48i", 0.5, 0.1685, 0.1685]]}}, "notes_on_the_results": {"notes": ["The formation energy is relative to hcp Sc (ferromagnetic in r²SCAN, unlike the real metal; the moments lower it by about 40 meV per atom) and α-rhombohedral B.", "The relaxed crystal is itself among the listed phases, one from the Materials Project, and the Materials Project or the COD lists a sample in its space group.", "No moments survive from a start with parallel spins."]}, "run_times": {"relaxation_and_ground_state": ["r²SCAN single point, 4 runs (13 atoms): from 2 s (7×7×7 k-mesh, light settings) to 6 s (5×5×5 k-mesh, spin-polarised) on 4 vCPUs (AMD EPYC), summing to 17 s.", "r²SCAN relaxation (13 atoms, 7×7×7 k-mesh, 4 steps): 8 s on 4 vCPUs (AMD EPYC).", "r²SCAN single point with band energies (13 atoms, 432 k-points, bands at 83 k-points): 5 s on 4 vCPUs (AMD EPYC).", "Together these used 2.0 vCPU-minutes."]}}